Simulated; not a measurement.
{"formula": "BeSiN2", "space_group": "I-42d", "property": "phonon spectrum", "method": {"name": "harmonic phonons by finite displacements in r²SCAN", "program": "The DFT code for the forces and phonopy 4.13 for the interpolation, with our own scripts for the force constants and sums", "known_error": "In our tests of r²SCAN on insulators without moments, the highest optical frequency at Γ, without any longitudinal shift, was typically 1.3% from the measured one (91 crystals) and the entropy at 298 K 1.2% (62), with nine in ten within about 6 and 4%, but one soft polar mode was 30% too low."}, "notes": ["The force constants are from frozen waves at 15 distinct wavevectors, on a superlattice that is at least 16 Å across.", "The LO–TO splitting is from Born charges and ε∞ found by perturbation theory with r²SCAN.", "The optical frequencies at Γ are without the shift of the longitudinal modes.", "The sums over the modes are given whether or not the crystal survives to each temperature, and leave out anharmonicity and thermal expansion.", "An instability between the calculated wavevectors could be missed, as could a weak one to a uniform strain.", "The Debye temperature is that of a Debye spectrum with the same mean frequency, and can lie far from the usual one, which rests on the sound waves.", "The dispersion's lines are in the reciprocal axes of the conventional cell, and run from Γ up to the wave that doubles the primitive cell. A point with * is interpolated, which is least sure for the lowest branches, and can make a real mode imaginary. At ζ = 0 the longitudinal modes have their shift for that direction.", "Wavevectors q are in the reciprocal axes of the conventional cell.", "The remaining notes are on the crystal's structure and ground state.", "The gap in r²SCAN is typically 20 to 30% too narrow, by our tests."], "structure": {"cell": {"a": 4.051, "c": 8.116}, "sites": [["Be", "4a", 0, 0, 0], ["Si", "4b", 0, 0, 0.5], ["N", "8d", 0.2558, 0.25, 0.125]], "relaxed_in": "r²SCAN", "starting_structure": "a calculated one from the Alexandria database"}, "values": {"has_imaginary_modes": false, "highest_frequency_cm-1": 1101, "optical_frequencies_at_gamma_cm-1": [457, 457, 510, 519, 549, 549, 641, 641, 666, 681, 681, 681, 726, 761, 769, 769, 840, 874, 874, 889, 902], "highest_longitudinal_frequency_at_gamma_cm-1": 1101, "frequencies_at_zone_boundary_cm-1": {"q = (1/2, 0, 1/2)": [261, 316, 362, 400, 405, 449, 501, 531, 559, 578, 642, 643, 648, 655, 696, 708, 753, 771, 802, 872, 893, 907, 971, 1009], "q = (1/2, 1/2, 0)": [290, 290, 318, 318, 369, 369, 488, 488, 586, 586, 659, 659, 662, 662, 730, 730, 805, 805, 825, 825, 897, 897, 937, 937], "q = (0, 0, 1)": [302, 302, 337, 337, 432, 432, 483, 483, 501, 501, 629, 629, 708, 708, 726, 726, 804, 804, 824, 824, 873, 873, 1036, 1036]}, "dispersion_cm-1": {"(ζ, 0, 0)": {"ζ = 0": [0, 0, 0, 457, 457, 510, 519, 549, 556, 641, 642, 666, 681, 681, 703, 726, 761, 769, 827, 840, 874, 889, 902, 1075], "ζ = 1/4": [171, 175, 219, 427, 446, 483, 497, 568, 577, 609, 635, 647, 667, 679, 707, 733, 752, 764, 817, 857, 873, 897, 913, 1061], "ζ = 1/2": [294, 304, 327, 360, 438, 477, 493, 538, 567, 577, 615, 640, 656, 665, 692, 714, 756, 764, 799, 875, 899, 910, 952, 1022], "ζ = 3/4": [296, 316, 331, 380, 414, 472, 482, 505, 517, 528, 635, 639, 668, 682, 711, 731, 747, 786, 799, 875, 885, 912, 1006, 1011], "ζ = 1": [302, 302, 337, 337, 432, 432, 483, 483, 501, 501, 629, 629, 708, 708, 726, 726, 804, 804, 824, 824, 873, 873, 1036, 1036]}, "(ζ, ζ, 0)": {"ζ = 0": [0, 0, 0, 457, 457, 510, 519, 549, 556, 641, 642, 666, 681, 681, 703, 726, 761, 769, 827, 840, 874, 889, 902, 1075], "ζ = 1/8*": [87, 129, 178, 444, 466, 481, 490, 560, 573, 618, 637, 668, 671, 687, 707, 741, 746, 770, 829, 833, 877, 894, 903, 1067], "ζ = 1/4": [173, 243, 316, 405, 409, 456, 456, 518, 592, 622, 635, 663, 666, 695, 710, 734, 747, 774, 825, 834, 884, 901, 904, 1037], "ζ = 3/8*": [248, 303, 340, 363, 372, 395, 427, 526, 565, 623, 645, 659, 665, 678, 712, 740, 775, 796, 821, 835, 899, 900, 900, 990], "ζ = 1/2": [290, 290, 318, 318, 369, 369, 488, 488, 586, 586, 659, 659, 662, 662, 730, 730, 805, 805, 825, 825, 897, 897, 937, 937]}, "(0, 0, ζ)": {"ζ = 0": [0, 0, 0, 457, 457, 510, 522, 549, 549, 641, 641, 666, 681, 681, 726, 761, 769, 769, 773, 840, 874, 874, 889, 1101], "ζ = 1/4*": [90, 90, 117, 447, 447, 505, 517, 537, 537, 634, 634, 658, 697, 697, 723, 744, 776, 776, 777, 827, 874, 874, 917, 1097], "ζ = 1/2": [176, 176, 232, 418, 418, 491, 505, 513, 513, 623, 630, 630, 715, 715, 717, 719, 787, 794, 794, 818, 874, 874, 960, 1084], "ζ = 3/4*": [251, 251, 340, 377, 377, 474, 492, 492, 495, 556, 629, 629, 709, 711, 724, 724, 796, 811, 815, 815, 873, 873, 1001, 1064], "ζ = 1": [302, 302, 337, 337, 432, 432, 483, 483, 501, 501, 629, 629, 708, 708, 726, 726, 804, 804, 824, 824, 873, 873, 1036, 1036]}}, "density_of_states": {"bin_width_cm-1": 100, "percent_of_modes": [0, 1, 6, 10, 13, 10, 20, 15, 13, 9, 3]}, "mean_frequency_cm-1": 635, "mean_frequency_by_element_cm-1": {"Be": 623, "Si": 548, "N": 684}, "debye_temperature_of_the_mean_frequency_K": 1218, "widest_gap_cm-1": 0, "zero_point_energy_meV_per_atom": 118.1, "vibrational_free_energy_meV_per_atom": {"50 K": 118, "100 K": 118, "200 K": 116, "298 K": 111, "600 K": 70, "1000 K": -32}, "vibrational_entropy_J_per_K_mol_atoms": {"50 K": 0.1, "100 K": 0.5, "200 K": 3.1, "298 K": 7.0, "600 K": 18.7, "1000 K": 29.9}, "isochoric_heat_capacity_J_per_K_mol_atoms": {"50 K": 0.2, "100 K": 1.5, "200 K": 7.0, "298 K": 12.4, "600 K": 20.4, "1000 K": 23.1}, "isochoric_specific_heat_at_298_K_J_per_g_K": 0.764, "mean_on_site_force_constant_N_per_m": {"Be": 218, "Si": 595, "N": 424}, "rms_displacement_along_one_axis_at_298_K_Å": {"Be": 0.064, "Si": 0.047, "N": 0.053}, "rms_displacement_along_one_axis_at_0_K_Å": {"Be": 0.057, "Si": 0.037, "N": 0.045}, "rms_displacement_by_axis_at_298_K_Å": {"Be": {"c": 0.065, "perpendicular to c": 0.064}, "Si": {"c": 0.046, "perpendicular to c": 0.048}, "N": {"c": 0.053, "perpendicular to c": 0.053}}}, "ground_state": {"method": "r²SCAN", "program": "dft", "energy_above_hull_meV_per_atom": 0, "magnetic_order": "none"}, "notes_on_the_results": {"notes": ["The zone's boundary is listed only where a wave doubles the cell. The softest mode there has 63% of its kinetic energy on Si and 34% on N.", "The spectrum has no gap wider than 6 cm⁻¹."]}, "run_times": {"this_property": ["r²SCAN single point, 69 runs: from 6 s (8 atoms, 128 k-points) to 24 s (32 atoms, 32 k-points) on 4 vCPUs (AMD EPYC), summing to 17 min.", "r²SCAN single point, 50 runs (64 atoms, 16 k-points): 10 to 25 s each on 16 vCPUs (AMD EPYC), summing to 12 min.", "r²SCAN DFPT permittivity and Born charges with their ground state (8 atoms, 128 k-points, further k-points of its own for the field's response): 7 s on 4 vCPUs (AMD EPYC).", "phonopy, phonon spectrum and thermal properties from given force constants (8 atoms): 5 s on 4 vCPUs (AMD EPYC).", "phonopy, phonon density of states from given force constants (8 atoms): 4 s on 4 vCPUs (AMD EPYC).", "phonopy, phonon dispersion from given force constants (8 atoms): 3 s on 4 vCPUs (AMD EPYC).", "Together these used 4.3 vCPU-hours."]}}